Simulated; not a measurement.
{"formula": "Ba2ZnMoO6", "space_group": "Fm-3m", "property": "point defect", "of": {"defect": "Ba vacancy"}, "method": {"name": "HSE06 supercell at one k-point, with the atoms held where r²SCAN left them after a search in PBEsol, and corrected for its size", "program": "VASP 6.6.1, with our DFT code for the band gap and the permittivities, and pydefect 0.10.1 for the correction", "known_error": "This sort of defect wasn't checked systematically, but donors' levels deeper than 0.1 eV were 0.3 eV from measured ones on average, and anion vacancies' 0.5 eV."}, "notes": ["At a charge of 0 or above, the vacancy's holes can bond the anions around it in many ways. So further starting structures brought those anions together, or moved one towards the empty site. The most promising new structures, if any, were also relaxed in r²SCAN, and count where it finds them clearly lower. A still lower one isn't ruled out.", "Only the nearest neighbours are listed, so longer bonds may be left out.", "In such a compound of Mo, HSE06's gap may be too wide as well as too narrow, and the levels' depths err with it.", "The remaining notes are on the crystal's structure and ground state.", "The gap in r²SCAN is typically 20 to 30% too narrow, by our tests."], "caution": "Some of these results are doubtful; see the notes after them.", "structure": {"cell": {"a": 8.111}, "sites": [["Ba", "8c", 0.25, 0.25, 0.25], ["Zn", "4a", 0, 0, 0], ["Mo", "4b", 0.5, 0.5, 0.5], ["O", "24e", 0.2626, 0, 0]], "relaxed_in": "r²SCAN", "starting_structure": "a calculated one from the Materials Cloud three-dimensional crystals database, as copied in the data set Massive Atomic Diversity"}, "values": {"host_band_gap_eV": 3.62, "stable_charges": [3, 2, -2], "further_charges_may_be_stable": true, "transition_levels": [{"charges": "+3/+2", "above_valence_band_eV": null, "below_conduction_band_eV": null}, {"charges": "+2/-2", "above_valence_band_eV": 1.27, "below_conduction_band_eV": 2.36}]}, "ground_state": {"method": "r²SCAN", "program": "our DFT code", "energy_above_hull_meV_per_atom": 0, "magnetic_order": "none"}, "notes_on_the_results": {"notes": ["Charges from +4 to −2 were calculated, in a supercell of 60 atoms whose images lie 9.9 Å apart. There, at one mean-value k-point, away from Γ, VASP relaxed 32 defect structures with PBEsol, and then, with r²SCAN, the best at each charge that the defect held. A relaxation stops, often at its first step in the second functional, once it is predicted to gain under 4 meV more in the first or 8 meV in the second, and that gain is counted. One that runs out of steps may have up to 50 meV left. The size correction (after Kumagai and Oba) uses a static permittivity of 39.", "VASP then ran HSE06 on seven of the defect's structures and on the perfect cell, with the atoms held. Those are the states that were stable in r²SCAN or might become so, and the hybrid hasn't tested any other charge. The valence-band top is the perfect cell's highest level, moved by r²SCAN's step from its k-point to the true top, and the gap of 3.6 eV is HSE06's by our DFT code.", "A hybrid can put a charge's structures and spins in another order than r²SCAN does, and tends to favour bonds between anions. So any other one that r²SCAN had relaxed was to be repeated too, if by r²SCAN's differences of energy it would come within 0.2 eV of being stable in HSE06, or within 0.8 eV where it has more such bonds than r²SCAN's choice. None came so near.", "As the Fermi level rises through the gap, the defect's charge goes from +3 to +2, then −2. (+2/−2) lies 1.27 eV above the valence-band top and 2.36 eV below the conduction-band bottom. It takes more than one electron at once (negative U), and there the charge +1 lies 0.24 eV higher, 0 lies 0.34 eV higher and −1 lies 0.40 eV higher.", "At a charge of −2, its 12 nearest O (at first 2.87 Å away) move about 0.05 Å outwards. At a charge of +2, one O atom nearby moves 2.5 Å, into the empty site, and then has 2 O at 1.48 Å. At a charge of +3, with one unpaired electron and 94% of the atoms' spin on three O, one O atom nearby moves 2.5 Å, and then has 2 O at 1.36 Å.", "At a charge of +2, HSE06 leaves a force of 1.7 eV/Å, net of any in the perfect cell, on an atom, so that state might gain up to some tenths of an eV by relaxing.", "The study in r²SCAN has these doubts, which the hybrid hasn't tested. With the Fermi level at the valence-band top, Zn on Ba's site and a distant vacancy of Zn together may cost less, so there this vacancy may turn into such a pair.", "At one or more charges, the potentials at the distant atoms, on which the correction for the supercell's size is aligned, disagree among themselves. So that correction is unusually uncertain there, and the values that it's likeliest to spoil aren't given."]}, "run_times": {"this_property": ["Our DFT code, r²SCAN single point (10 atoms, 4×4×4 k-mesh): 4 s on 4 vCPUs (Intel Xeon 6975P-C).", "Our DFT code, HSE06 single point with band energies (10 atoms, 4×4×4 k-mesh, bands at 2 k-points): 24 s on 16 vCPUs (AMD EPYC).", "Our DFT code, r²SCAN single point with band energies (10 atoms, 5×5×5 k-mesh, bands at 4 k-points): 4 s on 4 vCPUs (AMD EPYC).", "Our DFT code, r²SCAN DFPT Γ-point phonons, permittivity and Born charges with their ground state (10 atoms, 5×5×5 k-mesh, further k-points of its own for the field's response): 19 s on 16 vCPUs (AMD EPYC).", "pydefect, finite-size charge corrections, 42 runs: 1 to 4 s each on 4 vCPUs (AMD EPYC), summing to 96 s.", "Its runs, timed or not, include those on the perfect crystal, and the semilocal search for the defect's structures."]}}